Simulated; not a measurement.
{"formula": "K2ZnGeS4", "space_group": "I-4", "property": "electric field gradients and quadrupole couplings", "method": {"name": "r²SCAN+rVV10", "program": "dft", "known_error": "In our tests on 74 crystals, 83 quadrupole couplings of various elements lay typically 10% from the measured ones, and within 25% four times in five, though small ones can be far off."}, "notes": ["The gradients are for atoms at rest. Vzz is the tensor's principal value of largest size. A coupling is the size of eQVzz/h, for the isotope's tabulated quadrupole moment Q (Stone, IAEA, INDC(NDS)-0833, 2021). A site's number counts its element's sites in the structure's order.", "The remaining notes are on the crystal's structure and ground state.", "The gap in r²SCAN+rVV10 is typically 20 to 30% too narrow, by our tests."], "structure": {"cell": {"a": 6.957, "c": 8.105}, "sites": [["K", "2a", 0, 0, 0], ["K", "2c", 0, 0.5, 0.25], ["Zn", "2b", 0, 0, 0.5], ["Ge", "2d", 0, 0.5, 0.75], ["S", "8g", 0.1519, 0.2677, 0.6134]], "relaxed_in": "r²SCAN+rVV10", "starting_structure": "a calculated one, made by putting other elements into a structure from the Materials Project or the Crystallography Open Database and relaxing it with the learned potential PET-OMat"}, "values": {"sites": {"K1": {"Vzz_1e21_V_per_m2": 2.48, "asymmetry": 0.0, "isotope": "39K", "quadrupole_coupling_size_MHz": 3.62, "highest_NQR_line_MHz": 1.81}, "K2": {"Vzz_1e21_V_per_m2": 0.45, "asymmetry": 0.01, "isotope": "39K", "quadrupole_coupling_size_MHz": 0.651, "highest_NQR_line_MHz": 0.326}, "Zn": {"Vzz_1e21_V_per_m2": 5.24, "asymmetry": 0.0, "Vzz_axis": "along c", "isotope": "67Zn", "quadrupole_coupling_size_MHz": 15.5, "highest_NQR_line_MHz": 4.64}, "Ge": {"Vzz_1e21_V_per_m2": 3.7, "asymmetry": 0.0, "isotope": "73Ge", "quadrupole_coupling_size_MHz": 17.5, "highest_NQR_line_MHz": 2.92}, "S": {"Vzz_1e21_V_per_m2": 14.4, "asymmetry": 0.3, "isotope": "33S", "quadrupole_coupling_size_MHz": 24.2, "highest_NQR_line_MHz": 12.3}}}, "ground_state": {"method": "r²SCAN+rVV10", "program": "dft", "energy_above_hull_meV_per_atom": 23, "magnetic_order": "none"}, "notes_on_the_results": {"notes": ["The remaining notes are on the crystal's structure and ground state.", "The crystal's relaxation began in space group C2 with 8 atoms in the primitive cell, and ended within 0.03 Å of the higher symmetry of space group I-4."]}, "run_times": {"this_property": ["r²SCAN+rVV10 single point with electric field gradients (8 atoms, 192 k-points): 48 s on 4 vCPUs (Intel Xeon)."]}}